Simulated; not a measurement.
{"formula": "MnTiVSe2S2", "space_group": "Cm", "property": "band gap", "method": {"name": "HSE06, without phonons or spin–orbit coupling", "program": "dft", "known_error": "In our tests on 44 magnetic insulators of 3d metals, HSE06 missed the measured gap, mostly an edge of absorption, by 0.7 eV on average, and was usually too wide."}, "notes": ["Whether the gap is direct is judged in the zone of the magnetic cell, which is twice as large as the crystal's primitive cell and folds its bands.", "HSE06 can open a false gap in a magnetic chalcogenide, pnictide or intermetallic compound of V, Cr, Fe, Co or Ni that is really a metal, or make a real gap far too wide: in one of our tests three times the measured one.", "The remaining notes are on the crystal's structure and ground state.", "r²SCAN can choose the wrong magnetic order, or give one to a crystal that really has none."], "caution": "The crystal's structure or ground state is in some doubt; see the notes after the results.", "structure": {"cell": {"a": 13.544, "b": 3.576, "c": 6.207, "beta": 116.62}, "sites": [["Mn", "2a", 0, 0, 0], ["Ti", "2a", 0.2604, 0, 0.2179], ["V", "2a", 0.748, 0, 0.7925], ["Se", "2a", 0.3682, 0, 0.7051], ["Se", "2a", 0.6399, 0, 0.3158], ["S", "2a", 0.1303, 0, 0.8142], ["S", "2a", 0.8782, 0, 0.2145]], "relaxed_in": "r²SCAN", "starting_structure": "a calculated one from the Open Quantum Materials Database"}, "values": {"band_gap_eV": 0.96, "gap_type": "indirect", "least_direct_gap_eV": 1.06}, "ground_state": {"method": "r²SCAN", "program": "dft", "energy_above_hull_meV_per_atom": 0, "band_gap_eV": 0.41, "magnetic_order": "antiferromagnetic"}, "notes_on_the_results": {"notes": ["The remaining notes are on the crystal's structure and ground state.", "In its magnetic order, a distortion shifts atoms by up to 0.01 Å, which is averaged out in the structure that is given."]}, "run_times": {"this_property": ["HSE06 single point with band energies (14 atoms, 36 k-points, bands at 11 k-points, spin-polarised): 1.8 min on 16 vCPUs (AMD EPYC).", "PBEsol+U single point (14 atoms, 8 k-points, spin-polarised): 10 s on 4 vCPUs (AMD EPYC).", "HSE06 single point (14 atoms, 36 k-points, spin-polarised): 5.9 min on 16 vCPUs (AMD EPYC).", "Together these used 2.1 vCPU-hours."]}}